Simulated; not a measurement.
{"formula": "NaTl2TiCl6", "space_group": "P-1", "property": "band gap", "method": {"name": "HSE06, without phonons or spin–orbit coupling, but for the values that name the coupling", "program": "dft", "known_error": "In our tests on 44 magnetic insulators of 3d metals, HSE06 missed the measured gap, mostly an edge of absorption, by 0.7 eV on average, and was usually too wide."}, "notes": ["Whether the gap is direct is judged in the zone of the magnetic cell, which is twice as large as the crystal's primitive cell and folds its bands.", "Excitations within a partly filled d shell can absorb light far below this gap.", "That is with the moments along c, and is only an estimate, since a magnet's band edges may be other states in the two methods.", "The remaining notes are on the crystal's structure and ground state.", "r²SCAN+U+rVV10 can choose the wrong magnetic order, or give one to a crystal that really has none.", "A U can give moments to a compound with one d electron that really has none, as it does the metal SrVO₃, and VO₂, whose ions really pair.", "With a U, an order of the d orbitals can distort a crystal far more than it really does."], "caution": "The crystal's structure or ground state is in some doubt; see the notes after the results.", "structure": {"cell": {"a": 6.991, "b": 7.078, "c": 7.136, "alpha": 119.44, "beta": 118.7, "gamma": 90.02}, "sites": [["Na", "1a", 0, 0, 0], ["Tl", "2i", 0.2526, 0.7423, 0.5003], ["Ti", "1e", 0.5, 0.5, 0], ["Cl", "2i", 0.2027, 0.3076, 0.9848], ["Cl", "2i", 0.269, 0.2826, 0.5263], ["Cl", "2i", 0.3248, 0.7971, 0.0156]], "relaxed_in": "r²SCAN+U+rVV10 (U = 1.4 eV on Ti)", "starting_structure": "a calculated one from the Alexandria database"}, "values": {"band_gap_eV": 2.63, "gap_type": "indirect", "least_direct_gap_eV": 2.82, "band_gap_with_spin_orbit_eV": 2.62, "sizes_of_the_largest_moments_within_atomic_spheres_μB": {"Ti": 0.82}}, "ground_state": {"method": "r²SCAN+U+rVV10", "program": "dft", "energy_above_hull_meV_per_atom": 0, "band_gap_eV": 1.68, "band_gap_with_spin_orbit_eV": 1.67, "magnetic_order": "antiferromagnetic", "kind_of_order_is_decided_in_this_method": false}, "notes_on_the_results": {"notes": ["The gap with spin–orbit coupling is HSE06's, less the 0.01 eV that the coupling takes from the gap in r²SCAN+U+rVV10 on this structure.", "The remaining notes are on the crystal's structure and ground state.", "The crystal's relaxation began in space group R-3 with 10 atoms in the primitive cell, and didn't keep that symmetry.", "The magnetic order is undecided, since the lowest states are too close to rank with confidence.", "The gap depends on the order: in r²SCAN+U+rVV10 and on the same k-points, another state, with a net moment of 1.0 μB per formula unit, has a gap that is 0.07 eV narrower."]}, "run_times": {"this_property": ["HSE06 single point with band energies (20 atoms, 18 k-points, bands at 6 k-points, spin-polarised): 98 s on 32 vCPUs (Intel Xeon)."]}}